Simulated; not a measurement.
{"formula": "RbHgIrCl6", "space_group": "P312", "property": "effective masses", "method": {"name": "r²SCAN+rVV10 without spin–orbit coupling or phonons, as the bare bands' conductivity masses, averaged over each edge's carriers at 300 K", "program": "The DFT code and BoltzTraP2 26.3.1"}, "notes": ["A carrier's mass is the harmonic mean over directions.", "The distance to the next band is the least at one k-point, among the states within 0.1 eV of the edge.", "A density-of-states mass gives the effective density of states at 300 K, and can lie under the conductivity mass where a band isn't parabolic.", "Spin–orbit coupling on its heavy atoms can change the masses markedly.", "The remaining notes are on the crystal's structure and ground state.", "In our tests on compounds of Rh, Ir, Pd, Pt or Au with oxygen or a halogen, the gap in r²SCAN+rVV10 was typically 30 to 50% narrower than HSE06's, which may itself be too wide.", "With spin–orbit coupling a gap in r²SCAN+rVV10 is usually too narrow, so it needn't be nearer the real one than the gap without."], "caution": "Some of these results are doubtful; see the notes after them.", "values": {"electron_mass_mₑ": 1.3, "electron_masses_by_direction_mₑ": {"in the ab plane": 1.4, "along c": 1.2}, "electron_density_of_states_mass_mₑ": 1.2, "effective_density_of_conduction_states_at_300_K_per_cm3": 3.2e+19, "conduction_bottom_at": "Γ", "distance_to_the_next_conduction_band_eV": 0.29, "hole_mass_mₑ": 6.3, "hole_masses_by_direction_mₑ": {"in the ab plane": 5.6, "along c": 8.5}, "hole_density_of_states_mass_mₑ": 12, "effective_density_of_valence_states_at_300_K_per_cm3": 1e+21, "valence_top_at": "L", "distance_to_the_next_valence_band_eV": 0.01}, "structure": {"cell": {"a": 6.619, "c": 6.986}, "sites": [["Rb", "1a", 0, 0, 0], ["Hg", "1d", "1/3", "2/3", 0.5], ["Ir", "1f", "2/3", "1/3", 0.5], ["Cl", "6l", 0.383, 0.0401, 0.6942]], "relaxed_in": "r²SCAN+rVV10", "starting_structure": "a calculated one from the Alexandria database"}, "ground_state": {"method": "r²SCAN+rVV10", "program": "dft", "energy_above_hull_meV_per_atom": 29, "magnetic_order": "none"}, "notes_on_the_results": {"on_the_method": {"known_error": "We have no test on bands as narrow as its holes', whose masses depend strongly on the functional, and whose real carriers often hop as small polarons."}}, "run_times": {"this_property": ["r²SCAN+rVV10 single point with band energies (9 atoms, 4×4×4 k-mesh, bands at 40 k-points): 41 s on 4 vCPUs (Intel Xeon).", "r²SCAN+rVV10 single point with band energies, 4 runs (9 atoms, 4×4×4 k-mesh): from 10 s (bands at 77 k-points) to 16 s (bands at 239 k-points) on 16 vCPUs, summing to 53 s.", "BoltzTraP2, band interpolation and Boltzmann transport (9 atoms, 6 bands, 316 irreducible k-points): 5 s on 4 vCPUs (Intel Xeon).", "Together these used 17 vCPU-minutes."]}}